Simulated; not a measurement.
{"formula": "FeAl3Si2", "space_group": "Pbcn", "property": "dilute substitutional solute", "of": {"solute": "Sb"}, "method": {"name": "r²SCAN supercell, relaxed in a fixed cell and corrected for its strain", "program": "dft", "known_error": "In pure non-magnetic metals, plain r²SCAN missed 22 measured heats of solution by 0.13 eV on average and up to 0.5, 32 changes of volume by 0.6 Å³ and up to 3.8, with transition metals' the worst, and 18 bindings with a vacancy by 0.07 eV and up to 0.2, and all three heats at saturation were 0.3 to 0.7 eV too high; no compound was checked."}, "notes": ["One atom of Sb took the place of one of Si or Al or Fe in a supercell of 96 atoms that repeats every 12.0 Å, and the atoms were relaxed in the fixed cell. Each of four unlike sites was calculated.", "An element's sites are numbered in the order in which the structure lists them.", "The remaining notes are on the crystal's structure and ground state.", "r²SCAN puts the magnetic metals Cr, Fe and Co too low in energy beside many of their compounds, so one that has been made can seem unstable, most of all where that element is among its competing phases."], "values": {"replaces": "Si", "heat_of_solution_from_its_element_eV": 0.91, "chemical_potential_of_the_replaced_atom_for_that_heat_from_its_element_eV": 0.0, "heat_of_solution_at_saturation_eV": 1.4, "change_of_volume_Å3_per_solute_atom": 10.9}, "structure": {"cell": {"a": 6.022, "b": 6.025, "c": 9.408}, "sites": [["Fe", "4c", 0, 0.0118, 0.25], ["Al", "4a", 0, 0, 0], ["Al", "8d", 0.1397, 0.3675, 0.1366], ["Si", "8d", 0.1636, 0.3275, 0.8451]], "relaxed_in": "r²SCAN", "starting_structure": "a calculated one from the Materials Project"}, "ground_state": {"method": "r²SCAN", "program": "dft", "energy_above_hull_meV_per_atom": 16, "magnetic_order": "none"}, "notes_on_the_results": {"notes": ["Its heat of solution on Si is 0.91 eV, counted from rhombohedral Sb (space group R-3m). That is for the growth of the host that favours the solute most, with a chemical potential, counted from the element at 0 K, of 0.00 eV for Si, in equilibrium with elemental Si. The heat would be 1.23 eV on Al2, 2.05 eV on Al1 and 4.39 eV on Fe, in the growth that favours each. So those differences needn't be site preferences. The Sb prefers the site of Si to that of Al2 by 0.37 eV where the host is grown poorest in Si or Fe, and the site of Si to that of Al2 by 0.32 eV where it is poorest in Al. At saturation the heat on Si is 1.40 eV, with chemical potentials, counted from the elements at 0 K, of −0.50 eV for Sb and 0.00 eV for Si, in equilibrium with elemental Si, solid Fe₃Al₉Si (structure by analogy), solid AlSb from the Materials Project and solid FeSi₂ from the Materials Project. That heat depends on how stable solid Fe₃Al₉Si really is, for which only a predicted structure was used. The higher the heat at saturation, the less dissolves.", "With the Sb on Si, relaxing moves the nearest atoms: 2 Fe by 0.05 Å outwards; 6 Al by 0.06 to 0.18 Å outwards; 1 Si by 0.12 Å outwards. The Sb ends 0.18 Å off the site, and as nearest neighbours has 2 Fe at 2.56 Å, 6 Al at 2.71 to 2.85 Å and 1 Si at 2.86 Å. By the cell's stress and the host's bulk modulus, each atom of Sb would swell the crystal by 10.9 Å³, or 77% of a mean atom's volume. For the fixed cell's strain, 0.02 eV has been taken off its energy there. For a large misfit, larger cells changed the heats by up to 0.2 eV in our three tests, and may change them by more. This state has no moments, and no run started with one on the solute.", "On Al2 the Sb would change the volume by +7.9 Å³, and has 2 Fe at 2.61 Å, 4 Si at 2.69 to 2.87 Å and 3 Al at 2.74 to 2.85 Å. On Al1 it would change the volume by +10.8 Å³, and has 2 Fe at 2.41 Å, 4 Al at 2.74 to 2.81 Å and 4 Si at 2.77 to 2.86 Å. On Fe it would change the volume by +27.2 Å³, and has 6 Al at 2.56 to 2.96 Å and 4 Si at 2.74 to 2.81 Å.", "No site between the atoms was calculated. Each cell was relaxed again after the Sb had been pushed 0.3 Å off its place, so that no symmetry could hold it. That gained no more than 0.02 eV. A lower form may still have been missed. Zero-point motion and the entropy of vibrations are left out."]}, "run_times": {"this_property": ["Choice of a supercell: 2 s on 16 vCPUs (AMD EPYC).", "r²SCAN single point (24 atoms, 500 k-points): 16 s on 16 vCPUs (AMD EPYC).", "r²SCAN single point, 10 runs: from 13 s (24 atoms, 500 k-points) to 5.3 min (96 atoms, 5×5×5 k-mesh) on 16 vCPUs (AMD EPYC), summing to 23 min.", "r²SCAN relaxation in a fixed cell, 12 runs (96 atoms, 16 k-points): from 41 s (4 steps) to 80 s (6 steps) on 16 vCPUs (AMD EPYC), summing to 13 min.", "Together these used 9.4 vCPU-hours.", "Its runs, timed or not, include those on the perfect crystal, but not any shared ones behind its elements' energies and its competing phases."]}}